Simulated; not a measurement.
{"formula": "Cs2Se2Cl", "space_group": "C2/m", "property": "Bader charges", "method": {"name": "r²SCAN+rVV10, with Bader's analysis of the density", "program": "our DFT code", "known_error": "In our tests on over 100 crystals, our DFT code's and VASP's mean charges of an element differed by 0.01 e in the median, and by about 0.3 e at most, in perchlorates, where our DFT code's match a calculation with all the electrons."}, "notes": ["Sites are numbered by element in the order of the structure's list, and are given only where an element's atoms differ by 0.05 e or more.", "A Bader charge is not an oxidation state: in a salt it's usually smaller, and in an alloy it also counts how the atoms share the space.", "Our own script averages the atoms' charges, and gives any maximum of the density on a bond between two like atoms of a non-metal or metalloid to those atoms.", "Electrons between the atoms, as in an electride, count as an atom's unless the density has a maximum there."], "caution": "The crystal's structure or ground state is in some doubt; see the notes after the results.", "structure": {"cell": {"a": 17.342, "b": 4.732, "c": 11.472, "beta": 122.91}, "sites": [["Cs", "4i", 0.0588, 0, 0.216], ["Cs", "4i", 0.1803, 0, 0.7544], ["Se", "4i", 0.2911, 0, 0.4938], ["Se", "4i", 0.4535, 0, 0.5552], ["Cl", "4i", 0.1603, 0, 0.0395]], "relaxed_in": "r²SCAN+rVV10", "starting_structure": "a calculated one from the Alexandria database"}, "values": {"mean_charges_e": {"Cs": 0.83, "Se": -0.4, "Cl": -0.85}, "charges_of_unlike_sites_e": {"Se1": -0.34, "Se2": -0.46}, "mean_basin_volumes_Å3": {"Cs": 39.0, "Se": 34.4, "Cl": 39.6}}, "ground_state": {"method": "r²SCAN+rVV10", "program": "our DFT code", "energy_above_hull_meV_per_atom": 106, "magnetic_order": "none"}, "notes_on_the_results": {"notes": ["The basins leave out 6% of the cell, where the density is under 0.001 electrons per bohr³.", "The remaining notes are on the crystal's structure and ground state.", "The ground state's bands, in r²SCAN+rVV10, touch or overlap only slightly, and that functional can close a real gap."]}, "run_times": {"this_property": ["Our DFT code, r²SCAN+rVV10 single point with Bader charges (10 atoms, 108 k-points): 14 s on 16 vCPUs (Intel Xeon)."]}}